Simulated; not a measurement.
{"formula": "Rb3TlV2O8", "space_group": "P-3m1", "property": "electric field gradients and quadrupole couplings", "method": {"name": "r²SCAN", "program": "dft", "known_error": "In our tests on 74 crystals, 83 quadrupole couplings of various elements lay typically 10% from the measured ones, and within 25% four times in five, though small ones can be far off."}, "notes": ["The gradients are for atoms at rest. Vzz is the tensor's principal value of largest size. A coupling is the size of eQVzz/h, for the isotope's tabulated quadrupole moment Q (Stone, IAEA, INDC(NDS)-0833, 2021). A site's number counts its element's sites in the structure's order.", "Spin–orbit coupling is left out, which can move the gradients at and beside Tl. In our tests it moved some heavy elements' by next to nothing, and Bi's in Bi₂Se₃ by over half.", "We haven't compared a gradient at Tl with measurement, so the known error doesn't cover it.", "The remaining notes are on the crystal's structure and ground state.", "In a chromate or an alkali metal's vanadate, the gap in r²SCAN can be too wide, as four were by 15 to 23% in our tests."], "structure": {"cell": {"a": 5.961, "c": 7.793}, "sites": [["Rb", "1a", 0, 0, 0], ["Rb", "2d", "1/3", "2/3", 0.3071], ["Tl", "1b", 0, 0, 0.5], ["V", "2d", "1/3", "2/3", 0.7452], ["O", "2d", "1/3", "2/3", 0.9563], ["O", "6i", 0.1747, 0.8253, 0.6714]], "relaxed_in": "r²SCAN", "starting_structure": "a calculated one from the Alexandria database"}, "values": {"sites": {"Rb1": {"Vzz_1e21_V_per_m2": -3.29, "asymmetry": 0.0, "isotope": "87Rb", "quadrupole_coupling_size_MHz": 10.6, "highest_NQR_line_MHz": 5.31}, "Rb2": {"Vzz_1e21_V_per_m2": 1.2, "asymmetry": 0.0, "isotope": "87Rb", "quadrupole_coupling_size_MHz": 3.89, "highest_NQR_line_MHz": 1.94}, "Tl": {"Vzz_1e21_V_per_m2": -1.47, "asymmetry": 0.0}, "V": {"Vzz_1e21_V_per_m2": -2.51, "asymmetry": 0.0, "Vzz_axis": "along c (towards a neighbouring O)", "isotope": "51V", "quadrupole_coupling_size_MHz": 3.16, "highest_NQR_line_MHz": 0.676}, "O1": {"Vzz_1e21_V_per_m2": 0.71, "asymmetry": 0.0, "isotope": "17O", "quadrupole_coupling_size_MHz": 0.438, "highest_NQR_line_MHz": 0.131}, "O2": {"Vzz_1e21_V_per_m2": 6.47, "asymmetry": 0.3, "isotope": "17O", "quadrupole_coupling_size_MHz": 4.01, "highest_NQR_line_MHz": 1.18}}}, "ground_state": {"method": "r²SCAN", "program": "dft", "energy_above_hull_meV_per_atom": 6, "magnetic_order": "none"}, "notes_on_the_results": {"notes": ["By Löwdin's projections, V's d orbitals hold 3.34 electrons, and dxy + dx²−y² − (dxz + dyz)/2 − dz² is −0.15, with z along the axis of Vzz. These counts move charge from anions to cations, so they compare only between sites with like neighbours, and to about 0.03 electron. A positive imbalance makes Vzz more positive, but uneven p orbitals, which aren't counted, often outweigh it."]}, "run_times": {"this_property": ["r²SCAN single point with electric field gradients (14 atoms, 240 k-points): 21 s on 4 vCPUs (Intel Xeon).", "r²SCAN single point (14 atoms, 240 k-points): 35 s on 4 vCPUs (Intel Xeon).", "Together these used 3.7 vCPU-minutes."]}}